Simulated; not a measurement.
{"property": "capture of carriers at a defect's level", "host": "monoclinic ZrO₂", "formula": "ZrO2", "space_group": "P2_1/c", "defect": "Fe on a site of Zr", "symbol": "Fe_Zr", "level": "(+1/0)", "series": ["Capture at the levels of Fe_Zr in monoclinic ZrO₂", "Capture at the (+1/0) level of Fe_Zr in monoclinic ZrO₂, alone and with a neighbouring defect", "Capture at the (+1/0) level of defects on a site of Zr in monoclinic ZrO₂", "Capture at the (+1/0) level of Fe on a cation's site, in several hosts"], "method": "Every value is calculated by DFT, and not measured, in our plane-wave PAW DFT code. Each is under its method's name: the screened hybrid HSE06; DD-r²SCAN, which is r²SCAN with a share of 1/ε∞ = 0.206 of unscreened exact exchange; the middle-range hybrid HISS; or plain r²SCAN, whose gap is too narrow. The cell has 144 sites, on r²SCAN's lattice, with one mean-value k-point and smooth cutoffs centred on 510 eV (HSE06 and HISS) and 540 eV (DD-r²SCAN and r²SCAN). Each charge's start came from a search of many sites, shapes and spins in r²SCAN and HSE06. HSE06 relaxed those starts. To find two states that a downhill path joins, one charge's structure is then given the other charge and relaxed. Each method relaxed both states at those spins, and followed each along the line through the minima, with closed shells kept unpolarised. Lower electronic states were searched for at both minima's structures, and not at the other points. The points take a looser SCF tolerance than the default, which moved a test's energy by under 0.2 meV. Where the carrier leaves its orbital on the defect, the difference of the two curves is extended as a straight line. Levels have Kumagai and Oba's correction (Phys. Rev. B 89, 195205), and count from that method's own band edges. The ions beyond the cell are added, as a second vibration that a point charge displaces, to the relaxation energies, Huang–Rhys factors, light, barriers and cross-sections. Cross-sections follow Alkauskas, Yan and Van de Walle (Phys. Rev. B 90, 075202), on each method's anharmonic curves. All take HSE06's electron–phonon coupling with the bands within 26 meV of the edge, uncorrected for the cell's charge, and a point charge's Sommerfeld factor at HSE06's harmonic mean mass. That analysis is by our own code. There is no spin–orbit coupling, dispersion term, vibrational entropy or narrowing of the gap by vibrations.", "lab_check": {"result": "This kind missed most of the marks that were set before it was compared with measurements. Only its levels passed. The figures are HSE06's, mostly for Si, Ge and GaN, and no gate oxide or silicon nitride was checked.", "levels": "Passed in HSE06 and DD-r²SCAN, and missed in the other two. 55 of 57 were found, and missed by 0.13 eV on average (10% of the gap), and by up to 0.67. DD-r²SCAN's missed by 0.13, HISS's by 0.18 and r²SCAN's by 0.28. Differences within a host missed by 0.14 eV, which is 90% of their mean size, though those over 0.2 eV had the right sign in 93% of pairs. The only three in oxides (Ga₂O₃ and ZnO) were all about 0.4 eV too shallow (34 to 71% of their depth). HSE06's gaps of GaN and AlN are 8% too narrow, and the other hybrids' 5 to 16% too wide. Oxides' gaps may be further off.", "relaxation_energies": "Missed. 20 were too large by 0.17 eV on average (53% of the measured mean), as an offset and not a factor, and the other hybrids' were larger still. In GaN about 0.07 eV of that comes from how the measured ones are defined. Changes within a host were good to 28%, and those over 0.1 eV had the right sign in 96% of pairs. Ten phonon energies were 37% too low, largely as they leave out the ions beyond the cell.", "light": "Missed. All 16 energies were too low, by 0.45 eV on average (17%; DD-r²SCAN's missed by 12% and HISS's by 11%) and by up to 1.3 in ZnO, though changes over 0.2 eV within a host all had the right sign. Ten widths in GaN were within 11% on average, but their order was unreliable.", "cross_sections": "Missed badly. 30 of 44 got a value. The 16 that release under three times their relaxation energy were off by a median factor of 10, and by up to 10⁵. The other 14 were off by a median factor of about 6,000, and by up to 10¹⁰ or more, nearly all too low, as were all 7 at attractive centres.", "barriers": "Missed. The cross-sections' own had a value for only 11, which missed by 0.02 eV on average, or as much as their size. Of the 16 classical barriers on the curves, 8 were under 0.1 eV, and the rest were 0.12 to 2.3 eV. So a high barrier or a small cross-section here doesn't show that the real capture is slow."}, "known_error": "A random sample, of 69 levels of 25 defects, was repeated in HSE06 in a cell about twice as large, at one k-point. In gaps over 2 eV the levels moved by 0.3% of the gap on average, the relaxation energies by 1.5% of their mean and the barriers by 5% of theirs. In narrower gaps those were 1.3%, 7% and 27%, the last mostly in a few cases. Cross-sections typically moved under twofold, but at worst by over 10⁵ (in Ge). By the later, fuller set of those repeats, about one in nine distances between the minima, and one in seven Huang–Rhys factors, moved by 10% or more. Searching 26 crossings in all coordinates changed their barriers by about 20% of their mean, and lowered 5 by over 0.1 eV. In a small cell, VASP's HSE06 repeated 172 sums of the two relaxation energies to 0.3% of their mean in the wider gaps, and to 0.5% in the narrower. In one more it ended in another electronic state, and was 55% higher. A barrier that rests on an extended curve is rough. Searching 47 defects again, with three times the random moves, found a state that was over 0.1 eV lower at 5 of their 154 stable charges (3%), all in oxides.", "definitions": "Q is the mass-weighted distance along the straight line from the higher charge's minimum (x = 0) to the lower's (x = 1). A charge's relaxation energy is its energy at the other's structure above its own minimum. Its phonon energy is from the cell's curvature along Q about that minimum, and its Huang–Rhys factor counts the phonons in its relaxation. A barrier on the curves is the least classical energy at which the two states meet, with the carrier at its band's edge. Tunnelling or a crossing off the line can make a real activation energy far lower, and a repulsive centre's field adds to it. Marcus's is (released − λ)²/4λ, for the mean relaxation energy λ, where the two are within twofold. A capture is inverted if it releases more than the final charge's relaxation energy. Light's energies are vertical ones, between the level and that band's edge. They're given where they lie in the gap and both charges keep the carrier on the defect, and don't show that it glows. A width is at half height, for a Gaussian. It takes one vibration along the line for all those in the cell, and so is narrower than they would give wherever soft and stiff ones both take part. A cross-section is for direct capture by many phonons alone, into one final structure, and is the coefficient over √(3kT/m), with the density-of-states mass. It leaves out capture through excited or hydrogen-like states, other vibrations, Auger capture and light, so a real one can be far larger. The carrier is taken to be in its band, though many oxides trap holes by themselves. A host's atom between the sites, with an empty site beside it, has sometimes just swung aside by about 1 Å, with its bonds whole. A small v is a vacancy.", "notes_with_values_in_HSE06_unless_they_name_another_method": ["In this host HSE06 traps a hole with no defect, about 0.18 eV from its band's edge. So a defect binds one only by as much as its level is deeper than that.", "Some of these results are doubtful; see the notes after them."], "band_gap_eV": {"HSE06": 5.29, "DD-r²SCAN": 6.01, "HISS": 6.14, "r²SCAN": 4.15}, "level_above_valence_band_eV": {"HSE06": 0.76, "DD-r²SCAN": 1.18, "HISS": 1.33, "r²SCAN": 0.06}, "distance_between_the_minima_u½Å": {"HSE06": 2.85, "DD-r²SCAN": 2.88, "HISS": 3.04, "r²SCAN": 2.32}, "longest_move_of_an_atom_Å": {"HSE06": 0.23, "DD-r²SCAN": 0.22, "HISS": 0.25, "r²SCAN": 0.18}, "part_of_each_relaxation_energy_from_ions_beyond_the_cell_eV": 0.27, "states": [{"charge": 1, "net_spin_μB": 5, "structure_in_HSE06": "One Fe lies 0.39 Å from a 7-fold site of Zr, with 6 O at 1.80 to 2.22 Å.", "relaxation_is_a_rough_one_from_an_extended_curve_in": "HSE06, DD-r²SCAN and r²SCAN", "relaxation_energy_eV": {"HSE06": 1.12, "DD-r²SCAN": 1.26, "HISS": 1.44, "r²SCAN": 0.83}, "phonon_energy_meV": {"HSE06": 32, "DD-r²SCAN": 33, "HISS": 33, "r²SCAN": 27}, "Huang_Rhys_factor": {"HSE06": 30.0, "DD-r²SCAN": 33.0, "HISS": 38.0, "r²SCAN": 24.0}}, {"charge": 0, "net_spin_μB": 4, "structure_in_HSE06": "One Fe lies on a 7-fold site of Zr, with 6 O at 1.81 to 2.30 Å.", "relaxation_energy_eV": {"HSE06": 1.3, "DD-r²SCAN": 1.36, "HISS": 1.46, "r²SCAN": 1.0}, "phonon_energy_meV": {"HSE06": 34, "DD-r²SCAN": 35, "HISS": 34, "r²SCAN": 35}, "Huang_Rhys_factor": {"HSE06": 33.0, "DD-r²SCAN": 34.0, "HISS": 38.0, "r²SCAN": 24.0}}], "electron_capture": {"reaction": "Fe_Zr(+1) + e⁻ → Fe_Zr(0)", "centre": "attractive", "energy_released_eV": {"HSE06": 4.53, "DD-r²SCAN": 4.83, "HISS": 4.81, "r²SCAN": 4.09}, "barrier_rests_on_an_extended_curve_in": "HSE06, DD-r²SCAN, HISS and r²SCAN", "barrier_on_the_curves_eV": {"HISS": "over 2.5"}, "Marcus's_barrier_eV": {"HSE06": 2.28, "DD-r²SCAN": 2.36, "HISS": 1.94, "r²SCAN": "over 2.5"}, "emitted_light_eV": {"HSE06": 3.23, "DD-r²SCAN": 3.47, "HISS": 3.35, "r²SCAN": 3.09}, "its_width_at_0_K_eV": {"HSE06": 0.56, "DD-r²SCAN": 0.56, "HISS": 0.57, "r²SCAN": 0.54}, "doubts_on_the_cross_section": "In HSE06 the capture releases over three times its relaxation energy, where one vibration gives far too little, and other routes usually take over. An attractive centre often captures much faster through its hydrogen-like states.", "direct_multiphonon_cross_section_at_300_K_cm²": {"HSE06": "under 1e-24", "DD-r²SCAN": "under 1e-24", "HISS": "under 1e-24", "r²SCAN": "under 1e-24"}, "in_HSE06": {"coupling_eV_per_u½Å": 0.0057, "coupling_taken_at": "Fe_Zr(+1)", "Sommerfeld_factor_at_300_K": 9.7}}, "hole_capture": {"reaction": "Fe_Zr(0) + h⁺ → Fe_Zr(+1)", "centre": "neutral", "energy_released_eV": {"HSE06": 0.76, "DD-r²SCAN": 1.18, "HISS": 1.33, "r²SCAN": 0.06}, "barrier_rests_on_an_extended_curve_in": "HSE06, DD-r²SCAN and r²SCAN", "barrier_on_the_curves_eV": {"HSE06": 0.04, "DD-r²SCAN": 0.0, "HISS": 0.0}, "Marcus's_barrier_eV": {"HSE06": 0.04, "DD-r²SCAN": 0.0, "HISS": 0.0, "r²SCAN": 0.2}, "absorbed_light_that_frees_the_carrier_eV": {"HSE06": 2.06, "DD-r²SCAN": 2.54, "HISS": 2.79, "r²SCAN": 1.06}, "doubts_on_the_cross_section": "A value over 1.3e-14 cm² passes what s-wave scattering allows at 300 K, so it only shows that the capture is very fast.", "direct_multiphonon_cross_section_at_300_K_cm²": {"HSE06": 1.4e-14, "DD-r²SCAN": 4.6e-14, "HISS": 4.6e-14, "r²SCAN": 2.8e-17}, "its_range_among_the_hybrids_in_decades": 0.5, "in_HSE06": {"coupling_eV_per_u½Å": 0.04, "coupling_taken_at": "Fe_Zr(+1)", "Sommerfeld_factor_at_300_K": 1.0, "coefficient_at_300_K_cm³_per_s": 9.2e-08, "cross_section_cm²": {"150 K": 1.7e-14, "450 K": 1.3e-14}, "its_activation_energy_near_300_K_eV": -0.01}}, "agreement_between_methods": {"the_level_lies": {"in the gap's lower half": "HSE06, DD-r²SCAN, HISS and r²SCAN"}, "the_lower_barrier_on_the_curves_is": {"the hole's": "HSE06, DD-r²SCAN, HISS and r²SCAN"}, "the_electron's_capture_is": {"inverted": "HSE06, DD-r²SCAN, HISS and r²SCAN"}, "the_hole's_capture_is": {"not inverted": "HSE06, DD-r²SCAN, HISS and r²SCAN"}, "range_of_λ_among_the_hybrids_as_percent_of_its_mean": 18}, "atoms_in_HSE06": {"orbital_that_takes_the_carrier": "By Löwdin's projections at x = 0.5 and one k-point, which can make like atoms differ, it has 68% on O6 (mostly p) and 5% on O7 (mostly p), and 3% on the half of the atoms that is furthest from the defect.", "bonds_and_near_distances_that_change_most_Å_from_+1_to_0": ["O5–Fe1 2.066 → 2.303", "O6–Fe1 2.218 → 2.026", "Zr2–O6 2.250 → 2.076", "O6–Zr1 2.281 → 2.141", "Zr2–O9 2.199 → 2.307", "Zr2–O10 2.099 → 2.206"], "columns": "atom | place at x = 0, in Å from the defect's middle | move to x = 1, in Å | moments at x = 0 and 1, in μB | Bader charges likewise", "nearest_atoms": ["Fe1 | 0.00 0.00 0.00 | -0.11 -0.16 0.11 | 3.58 3.64 | 2.02 2.02", "O1 | -1.57 0.87 0.00 | -0.03 -0.01 0.00 | 0.13 0.07 | -1.15 -1.17", "O2 | -0.71 -0.82 -1.52 | -0.02 -0.02 -0.01 | 0.01 -0.02 | -1.17 -1.17", "O3 | 0.71 1.03 1.51 | -0.03 -0.01 0.03 | 0.04 0.02 | -1.28 -1.29", "O4 | 1.46 -1.21 -0.54 | -0.02 -0.03 -0.01 | 0.01 -0.01 | -1.29 -1.29", "O5 | 1.16 1.39 -1.00 | 0.02 0.01 0.01 | 0.11 0.06 | -1.34 -1.35", "O6 | -1.11 -1.61 1.04 | 0.03 -0.06 0.01 | 0.90 0.15 | -0.79 -1.30", "Zr1 | -0.35 -2.42 3.03 | -0.03 0.06 -0.08 | 0.01 0.01 | 2.72 2.73", "O7 | -1.59 -0.92 3.64 | -0.02 0.01 0.07 | 0.04 0.00 | -1.32 -1.34", "Zr2 | -2.95 -2.88 0.74 | 0.15 0.08 0.01 | 0.01 0.01 | 2.72 2.73", "O8 | -1.65 -4.25 -0.01 | -0.02 -0.08 0.01 | 0.03 0.00 | -1.33 -1.34", "O9 | -4.02 -3.90 -0.89 | 0.02 0.02 -0.01 | 0.00 0.00 | -1.39 -1.39", "O10 | -4.46 -3.97 1.72 | 0.04 0.02 0.00 | 0.00 0.00 | -1.38 -1.39"]}, "curves_in_HSE06": {"columns": "x | Q in u½Å | the cell's energy in eV above its own minimum, of Fe_Zr(+1) | of Fe_Zr(0). Brackets mark a point that the curve leaves out, as one charge's electrons are changing their state there or before it, and a dash one that wasn't obtained.", "points": ["-1.52 | -4.32 | 2.630 | (4.287)", "-1.14 | -3.25 | 1.419 | (2.982)", "-0.76 | -2.18 | 0.612 | (2.059)", "-0.38 | -1.09 | 0.150 | 1.935", "0.00 | 0.00 | 0.000 | 1.035", "0.25 | 0.71 | 0.060 | 0.594", "0.50 | 1.42 | 0.233 | 0.270", "0.75 | 2.14 | 0.494 | 0.069", "1.00 | 2.85 | (0.742) | 0.000", "1.36 | 3.87 | (0.922) | 0.153", "1.70 | 4.85 | – | 0.618", "2.04 | 5.81 | – | 1.421", "2.38 | 6.77 | – | 2.626"]}, "host_crystal": {"primitive_cell_Å": ["5.1534 0.0000 -0.0098", "0.0000 5.2249 0.0000", "-0.8617 0.0000 5.2606"], "supercell_matrix": [[-1, -2, -1], [1, -2, 1], [-2, 1, 1]], "nearest_image_Å": 12.5, "means_over_directions_in_r²SCAN": {"optical_permittivity": 4.86, "static_permittivity": 20.1, "mean_longitudinal_optical_phonon_meV": 87}, "masses_of_one_band_and_valley_in_HSE06": {"electron": {"density_of_states": 3.1, "harmonic_mean": 1.4}, "hole": {"density_of_states": 3.3, "harmonic_mean": 2.6}}}, "notes_on_the_results": {"notes_with_values_in_HSE06_unless_they_name_another_method": ["In r²SCAN the search's lowest Fe_Zr(+1) had a net spin of 3 μB, but that method's values here are at HSE06's spin.", "In the search for starts Fe_Zr(0) had another spin within 0.1 eV, so its spin is undecided.", "At the other charge's structure Fe_Zr(0) has a lower electronic state than the one whose values are given: by 0.31 eV in DD-r²SCAN (net spin 6 μB) and 0.46 eV in HISS (net spin 6 μB).", "In HSE06 and DD-r²SCAN Fe_Zr(0) changes its electronic state on the way to the conduction band, probably as its remaining hole hops to the carrier's atom. Its curve is extended from before that change."]}, "run_times": ["HSE06 relaxation and search for lower electronic states in our DFT code, 3 runs (144 atoms): 36 to 44 s each on one H100.", "HSE06 in our DFT code: both charges' relaxations, the points of both curves, and the searches for lower electronic states (144 atoms): 298 s on one H100.", "HSE06 relaxation of the perfect supercell, and band edges in the primitive cell, in our DFT code (144 atoms): 16 s on one H200.", "HSE06 electron–phonon couplings with the band edges in our DFT code (144 atoms): 176 s on one H100.", "DD-r²SCAN in our DFT code: both charges' relaxations, the points of both curves, and the searches for lower electronic states (144 atoms): 361 s on one H100.", "DD-r²SCAN relaxation of the perfect supercell, and band edges in the primitive cell, in our DFT code (144 atoms): 24 s on one H200.", "HISS in our DFT code: both charges' relaxations, the points of both curves, and the searches for lower electronic states (144 atoms): 397 s on one H100.", "HISS relaxation of the perfect supercell, and band edges in the primitive cell, in our DFT code (144 atoms): 33 s on one H200.", "r²SCAN in our DFT code: both charges' relaxations, the points of both curves, and the searches for lower electronic states (144 atoms): 1,317 s on 32 vCPUs (AMD EPYC 9755).", "r²SCAN relaxation of the perfect supercell, and band edges in the primitive cell, in our DFT code (144 atoms): 12 s on 32 vCPUs (AMD EPYC)."]}